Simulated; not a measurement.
{"formula": "RbMnIBr2", "space_group": "P2_1/m", "property": "electric field gradients and quadrupole couplings", "method": {"name": "r²SCAN+U+rVV10 (U = 1.7 eV on Mn)", "program": "dft", "known_error": "In our tests on 74 crystals, none a known magnet or with a U, 83 quadrupole couplings lay typically 10% from the measured ones, but small ones can be far off, and in four salts with nearly degenerate d orbitals Fe's Mössbauer splittings were mostly 1.6 to 3 times too large."}, "notes": ["The gradients are for atoms at rest. Vzz is the tensor's principal value of largest size. A coupling is the size of eQVzz/h, for the isotope's tabulated quadrupole moment Q (Stone, IAEA, INDC(NDS)-0833, 2021). A site's number counts its element's sites in the structure's order.", "Spin–orbit coupling is left out, which can move the gradients at and beside I. In our tests it moved some heavy elements' by next to nothing, and Bi's in Bi₂Se₃ by over half.", "The gradients are those of the magnetic state, whose order, uneven filling of the orbitals or slight distortion can give a site a gradient or an asymmetry that the structure's symmetry forbids. Where it makes a site's atoms differ, the largest is given. An NQR line leaves out the hyperfine field of that order, which would split it.", "The remaining notes are on the crystal's structure and ground state.", "In our tests on five chlorides and bromides, the gap in r²SCAN with a U was up to 1.5 eV too narrow.", "With spin–orbit coupling a gap in r²SCAN+U+rVV10 is usually too narrow, so it needn't be nearer the real one than the gap without.", "r²SCAN+U+rVV10 can choose the wrong magnetic order, or give one to a crystal that really has none."], "caution": "The crystal's structure or ground state is in some doubt; see the notes after the results.", "values": {"sites": {"Rb": {"Vzz_1e21_V_per_m2": 2.47, "asymmetry": 0.06, "isotope": "87Rb", "quadrupole_coupling_size_MHz": 7.98, "highest_NQR_line_MHz": 3.99}, "Mn": {"Vzz_1e21_V_per_m2": 5.8, "asymmetry": 0.7, "isotope": "55Mn", "quadrupole_coupling_size_MHz": 46.3, "highest_NQR_line_MHz": 12.9}, "I": {"Vzz_1e21_V_per_m2": 24.1, "asymmetry": 0.36, "isotope": "127I", "quadrupole_coupling_size_MHz": 400, "highest_NQR_line_MHz": 117}, "Br1": {"Vzz_1e21_V_per_m2": -14.4, "asymmetry": 0.13, "Vzz_axis": "at 89° to its shortest bond (to Mn)", "isotope": "79Br", "quadrupole_coupling_size_MHz": 107, "highest_NQR_line_MHz": 53.7}, "Br2": {"Vzz_1e21_V_per_m2": 17.8, "asymmetry": 0.01, "Vzz_axis": "towards a neighbouring Mn", "isotope": "79Br", "quadrupole_coupling_size_MHz": 133, "highest_NQR_line_MHz": 66.5}}}, "structure": {"cell": {"a": 8.097, "b": 5.777, "c": 7.654, "beta": 82.78}, "sites": [["Rb", "2e", 0.1086, 0.25, 0.2991], ["Mn", "2e", 0.4643, 0.25, 0.8201], ["I", "2e", 0.1339, 0.25, 0.8036], ["Br", "2e", 0.5312, 0.25, 0.1387], ["Br", "2e", 0.7003, 0.25, 0.5813]], "relaxed_in": "r²SCAN+U+rVV10 (U = 1.7 eV on Mn)", "starting_structure": "a calculated one from the Alexandria database"}, "ground_state": {"method": "r²SCAN+U+rVV10", "program": "dft", "energy_above_hull_meV_per_atom": 55, "magnetic_order": "antiferromagnetic"}, "notes_on_the_results": {"notes": ["By Löwdin's projections, Br1's p orbital along the axis of Vzz holds 1.94 electrons, and the two across it 1.84 each on average; Br2's p orbital along the axis of Vzz holds 1.80 electrons, and the two across it 1.94 each on average. These counts move charge from anions to cations, so they compare only between sites with like neighbours, and to about 0.03 electron. In our tests an imbalance of under 0.2 electron followed the gradient poorly.", "The remaining notes are on the crystal's structure and ground state.", "The crystal's relaxation moved far from the starting structure."]}, "run_times": {"this_property": ["r²SCAN+U+rVV10 single point with electric field gradients (20 atoms, 60 k-points, spin-polarised): 55 s on 16 vCPUs (Intel Xeon).", "r²SCAN+U+rVV10 single point (20 atoms, 60 k-points, spin-polarised): 92 s on 16 vCPUs (Intel Xeon).", "Together these used 39 vCPU-minutes."]}}